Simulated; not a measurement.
{"formula": "C15H18O5S2", "space_group": "Cc", "property": "Bader charges", "method": {"name": "r²SCAN+rVV10, with Bader's analysis of the density", "program": "our DFT code", "known_error": "In our tests on over 100 crystals, our DFT code's and VASP's mean charges of an element differed by 0.01 e in the median, and by about 0.3 e at most, in perchlorates, where our DFT code's match a calculation with all the electrons."}, "notes": ["Sites are numbered by element in the order of the structure's list, and are given only where an element's atoms differ by 0.05 e or more.", "A Bader charge is not an oxidation state: in a salt it's usually smaller, and in an alloy it also counts how the atoms share the space.", "Our own script averages the atoms' charges, and gives any maximum of the density on a bond between two like atoms of a non-metal or metalloid to those atoms.", "The remaining notes are on the crystal's structure and ground state.", "In a crystal of molecules, the gap in r²SCAN+rVV10 was typically 35 to 45% narrower than by G₀W₀ in our tests."], "structure": {"cell": {"a": 8.555, "b": 26.964, "c": 7.026, "beta": 115.83}, "sites": [["C", "4a", 0, 0.0437, 0], ["C", "4a", 0.0043, 0.3712, 0.1304], ["C", "4a", 0.0797, 0.2996, 0.3622], ["C", "4a", 0.1027, 0.4217, 0.1837], ["C", "4a", 0.1158, 0.4172, 0.5222], ["C", "4a", 0.1318, 0.3299, 0.2509], ["C", "4a", 0.2144, 0.4179, 0.417], ["C", "4a", 0.2717, 0.3189, 1.0098], ["C", "4a", 0.3038, 0.3261, 0.241], ["C", "4a", 0.3708, 0.1247, 0.7238], ["C", "4a", 0.4038, 0.4079, 0.4914], ["C", "4a", 0.4117, 0.2819, 0.3708], ["C", "4a", 0.4224, 0.3727, 0.3284], ["C", "4a", 0.427, 0.0794, 0.875], ["C", "4a", 0.4828, 0.3821, 0.7075], ["H", "4a", 0.0362, 0.2182, 0.8634], ["H", "4a", 0.1166, 0.1286, 0.2474], ["H", "4a", 0.1377, 0.0505, 0.0508], ["H", "4a", 0.1469, 0.2682, 0.4595], ["H", "4a", 0.1616, 0.4127, 0.6906], ["H", "4a", 0.1627, 0.4332, 0.0824], ["H", "4a", 0.1926, 0.2861, 0.9438], ["H", "4a", 0.2045, 0.3505, 0.911], ["H", "4a", 0.2371, 0.1206, 0.6063], ["H", "4a", 0.3446, 0.2473, 0.3015], ["H", "4a", 0.3362, 0.0692, 0.9382], ["H", "4a", 0.3964, 0.3142, 1.005], ["H", "4a", 0.4089, 0.3493, 0.7087], ["H", "4a", 0.4343, 0.2833, 0.5359], ["H", "4a", 0.442, 0.1362, 0.4603], ["H", "4a", 0.4482, 0.4744, 0.3457], ["H", "4a", 0.4847, 0.4078, 0.8288], ["H", "4a", 0.487, 0.4815, 0.6136], ["O", "4a", 0.0112, 0.4877, 0.7711], ["O", "4a", 0.0352, 0.1201, 0.7718], ["O", "4a", 0.2432, 0.2149, 0.711], ["O", "4a", 0.2803, 0.0356, 0.4864], ["O", "4a", 0.3934, 0.176, 0.0641], ["S", "4a", 0.3808, 0.183, 0.8538], ["S", "4a", 0.4373, 0.0351, 0.6815]], "relaxed_in": "r²SCAN+rVV10", "starting_structure": "a measured one from the Crystallography Open Database"}, "values": {"mean_charges_e": {"C": 0.02, "H": 0.06, "O": -1.33, "S": 2.62}, "charges_of_unlike_sites_e": {"C1": 0.0, "C2": 0.02, "C3": -0.26, "C4": -0.15, "C5": -0.03, "C6": -0.02, "C7": -0.05, "C8": -0.02, "C9": 0.04, "C10": -0.14, "C11": 0.07, "C12": -0.04, "C13": 1.02, "C14": -0.1, "C15": -0.02, "H1": 0.06, "H2": 0.02, "H3": 0.04, "H4": 0.18, "H5": 0.09, "H6": 0.1, "H7": 0.05, "H8": 0.0, "H9": 0.13, "H10": 0.04, "H11": 0.13, "H12": 0.05, "H13": 0.02, "H14": 0.01, "H15": 0.09, "H16": 0.01, "H17": 0.04, "H18": 0.03, "O1": -1.36, "O2": -1.19, "O3": -1.38, "O4": -1.35, "O5": -1.37}, "mean_basin_volumes_Å3": {"C": 8.5, "H": 6.5, "O": 18.5, "S": 6.9}}, "ground_state": {"method": "r²SCAN+rVV10", "program": "our DFT code", "energy_above_hull_meV_per_atom": 232, "magnetic_order": "none"}, "notes_on_the_results": {"notes": ["The basins leave out 4% of the cell, where the density is under 0.001 electrons per bohr³.", "The remaining notes are on the crystal's structure and ground state.", "Its volume ends 5% smaller than in the measured structure from which it began. The calculation leaves out thermal and zero-point expansion."]}, "run_times": {"this_property": ["Our DFT code, r²SCAN+rVV10 single point with Bader charges (80 atoms, 60 k-points): 79 s on 16 vCPUs (Intel Xeon)."]}}